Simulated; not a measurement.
{"film": "amorphous In–Ga–Zn oxide (In:Ga:Zn = 2:2:1)", "defect": "one added H", "method": "Plane-wave PAW DFT in VASP 6.6.1, with the potentials In_d, Ga_d_GW, Zn, O and H, at 450 eV, in a periodic amorphous cell of about 72 metal atoms, made self-consistent at the one k-point (¼, ¼, ¼). Each run begins with a rough one in PBEsol, which in a charged cell gives a BRMIX warning, as it starts from neutral atoms. Every run is a single point at a structure that r²SCAN relaxed in our DFT code, in a cell that a learned potential had quenched. A defect's structure is a minimum from a search about one site. It needn't be the lowest there, nor its charge the stable one. The cell has one defect for about 100 O, and a uniform background cancels any charge. Its O are matched to the perfect film's by the least movement, which also names any vacant site, and a distance from the defect is from the nearest of that site and its H. The O K edge is the absorption of X-rays by one O's 1s electron, in the dipole approximation, as the mean of three polarisations. The cell is made self-consistent, without spin, with a whole 1s electron or half of one taken from that O and from the cell, in the meta-GGA r²SCAN or LAK. With that density held, the empty levels are found at four special k-points. A line's energy is its level, plus the cost in total energy of the whole hole in the same functional, plus one constant for each method, which puts crystalline ZnO's highest peak at 537.6 eV, the median of seven published spectra, which span 1.1 eV. Lines are Gaussians, 1 eV wide at half height, and there are no vibrations or excitations of a second electron. Everything is for 528 to 548 eV. The edge is where the cross-section first reaches 0.25 Mb, the mean energy is weighted by it, and a peak is a maximum that stands out by 3% of the highest. An initial-state shift is the depth of r²SCAN's 1s level with no hole, less the mean in the perfect cell. For that, the levels of the half of the atoms that lie furthest from the defect are aligned with the perfect cell's. The O is the hydroxyl's, or at a vacancy the one within 4 Å whose level the vacancy changes most, up or down. It's compared with the O at the same site of the perfect film. A film's spectrum would be the mean over all its O. The initial-state shifts aren't corrected for the charged defect's periodic images or background. In, Ga and Zn count as bonded to O within 2.65, 2.35 and 2.5 Å, and to H within 2.45, 2.2 and 2.25, and H to O within 1.3.", "film's_making": "The film is modelled by 8 cubic, periodic and stoichiometric cells of 168 atoms, with no surface and no hydrogen of their own. A learned potential cooled each from a melt, at 10 K/ps from 1,900 to 700 K, at no pressure. r²SCAN relaxed the cells to zero pressure, though a cube keeps a shear stress of about 1 GPa, and aged them: it put a vacancy (neutral, and +2) or a proton at each O, or a hydride beside each metal atom, relaxed, undid that and relaxed again, and kept any form that was over 0.04 eV lower with no O–O or metal–metal bond. A wider search can still find lower ones. A sputtered or ALD film isn't made so, and its structure may differ.", "known_errors": "At three sites in r²SCAN with a whole hole, a 3×3×3 mesh in place of the four k-points changed the cross-section by 1% on average, and moved the edge and peaks by at most 0.1 eV, though a faint peak can come or go. No larger cell was tried, and no second code has repeated a spectrum.", "lab_check": "Six measured peaks of crystalline β-Ga₂O₃, In₂O₃ and Mg(OH)₂ were compared with our nearest ones. On the scale that we had fixed beforehand, from the highest peaks of ZnO and MgO, r²SCAN's with a whole hole were 1.0 eV off on average, or 30% of the peaks' spacing, which misses our bar of 15%. That matched different peaks of MgO, so after seeing the spectra we set the scale here on ZnO alone. On it the miss is 0.5 eV (15%) with a whole hole in either functional, which is no fresh test. Half a hole does as well on the oxides, but gives no separate first peak in the hydroxide. The heights weren't checked, and we found no measured spectrum of a film like these or of a defect.", "series": "O K edges: added H atoms in amorphous In–Ga–Zn oxide (In:Ga:Zn = 2:2:1)", "cell": {"name": "cell 5, site 70", "atoms_with_no_defect": "In28 Ga28 Zn14 O98", "side_Å": 12.82, "film's_density_g/cm³": 5.88}, "charge": "+1", "hydrogen_is": "a hydroxyl", "atoms_within_4_Å_of_the_defect_or_described_below,_by_their_numbers_in_this_cell,_xyz_in_Å": "H 168: 0.00 0.00 0.00; O 70: -0.53 -0.78 0.29; O 74: 0.99 1.15 -0.97; Zn 63: -0.76 -1.80 -1.51; Zn 57: 0.62 -2.24 1.23; Ga 33: 0.02 2.66 -0.53; In 16: -1.69 -0.46 2.10; O 140: 2.24 -1.76 -0.16; In 14: 2.83 0.25 -0.34; O 88: -1.81 2.10 -0.79; O 135: -0.64 -0.40 -2.85; O 112: 0.03 -1.29 2.95; O 83: -1.66 1.61 2.32; O 119: 2.70 0.82 1.66; In 8: 1.16 0.70 -3.06; Zn 64: -2.12 0.84 -2.45; O 86: 0.82 3.24 0.97; O 161: -2.53 -2.27 -1.02; O 150: 0.64 -2.91 -2.22; O 103: -3.55 0.16 1.15; O 113: 2.84 -0.59 -2.41; O 132: -0.13 -3.83 0.30; In 3: 2.12 -0.40 3.31; Ga 44: 2.44 -2.48 -1.94", "about_this_form": ["The perfect film here is a lower form of the cell, to which the search for this defect led."], "O": "atom 70", "is": "a hydroxyl's O", "neighbours_(and_how_many_O_each_metal_has)": "Zn at 2.08 Å (4 O), Zn at 2.08 Å (5 O), In at 2.18 Å (5 O); H at 0.988 Å", "from_the_defect_Å": 0.99, "in_the_perfect_film": "Zn at 1.91 Å (4 O), Zn at 1.95 Å (5 O), In at 2.05 Å (5 O)", "moved_from_there_Å": 0.38, "initial-state_shift_in_r²SCAN_eV": 0.77, "of_which_the_change_from_the_perfect_film_eV": 1.59, "absorption_in_the_perfect_film": {"cross-section_in_Mb_at_every_0.5_eV_from_528_eV": {"r²SCAN, whole hole": "0.00 0.00 0.00 0.03 0.09 0.15 0.29 0.47 0.55 0.54 0.52 0.55 0.71 0.87 0.82 0.66 0.67 0.75 0.69 0.61 0.58 0.53 0.52 0.52 0.54 0.59 0.61 0.61 0.58 0.48 0.38 0.31 0.30 0.32 0.33 0.32 0.33 0.37 0.40 0.39 0.37", "r²SCAN, half a hole": "0.00 0.00 0.02 0.06 0.10 0.18 0.32 0.50 0.65 0.65 0.51 0.51 0.74 0.93 0.82 0.73 0.83 0.87 0.81 0.78 0.71 0.64 0.60 0.60 0.66 0.73 0.78 0.79 0.70 0.58 0.45 0.39 0.39 0.38 0.37 0.37 0.40 0.44 0.44 0.41 0.41", "LAK, whole hole": "0.00 0.00 0.01 0.04 0.10 0.16 0.31 0.48 0.55 0.55 0.55 0.59 0.74 0.85 0.77 0.64 0.67 0.72 0.65 0.57 0.54 0.50 0.50 0.50 0.51 0.56 0.58 0.58 0.56 0.47 0.38 0.31 0.30 0.32 0.33 0.31 0.33 0.37 0.38 0.37 0.36"}, "peaks_in_eV_(and_Mb)": {"r²SCAN, whole hole": "532.0 (0.55), 534.6 (0.89), 536.5 (0.75), 541.4 (0.61)", "r²SCAN, half a hole": "532.2 (0.68), 534.5 (0.93), 536.3 (0.88), 541.3 (0.80), 546.7 (0.44)", "LAK, whole hole": "534.5 (0.85), 536.4 (0.72), 541.2 (0.58), 547.0 (0.38)"}, "edge_eV": {"r²SCAN, whole hole": 530.89, "r²SCAN, half a hole": 530.78, "LAK, whole hole": 530.84}, "mean_energy_eV": {"r²SCAN, whole hole": 538.43, "r²SCAN, half a hole": 538.55, "LAK, whole hole": 538.35}}, "absorption_with_the_defect": {"cross-section_in_Mb_at_every_0.5_eV_from_528_eV": {"r²SCAN, whole hole": "0.00 0.00 0.00 0.00 0.00 0.00 0.00 0.01 0.03 0.08 0.16 0.28 0.36 0.41 0.55 0.75 0.98 1.21 1.25 1.08 1.07 1.23 1.21 0.94 0.76 0.71 0.74 0.80 0.70 0.56 0.51 0.46 0.39 0.36 0.32 0.28 0.26 0.25 0.25 0.26 0.27", "r²SCAN, half a hole": "0.00 0.00 0.00 0.00 0.00 0.00 0.01 0.02 0.05 0.10 0.19 0.30 0.36 0.39 0.40 0.47 0.68 0.93 1.00 0.93 0.96 1.03 1.12 1.17 1.07 0.97 1.08 1.19 1.13 1.02 0.88 0.66 0.55 0.49 0.43 0.37 0.32 0.31 0.31 0.31 0.31", "LAK, whole hole": "0.00 0.00 0.00 0.00 0.00 0.00 0.00 0.01 0.03 0.08 0.14 0.26 0.34 0.42 0.58 0.79 0.99 1.18 1.23 1.09 1.04 1.18 1.19 0.93 0.73 0.68 0.68 0.75 0.70 0.55 0.49 0.46 0.41 0.37 0.33 0.28 0.26 0.25 0.24 0.25 0.26"}, "peaks_in_eV_(and_Mb)": {"r²SCAN, whole hole": "536.8 (1.27), 538.7 (1.27), 541.5 (0.80)", "r²SCAN, half a hole": "536.9 (1.00), 539.4 (1.17), 541.5 (1.19)", "LAK, whole hole": "536.8 (1.24), 538.8 (1.23), 541.6 (0.76)"}, "edge_eV": {"r²SCAN, whole hole": 533.39, "r²SCAN, half a hole": 533.25, "LAK, whole hole": 533.48}, "mean_energy_eV": {"r²SCAN, whole hole": 539.38, "r²SCAN, half a hole": 540.09, "LAK, whole hole": 539.37}}, "change_from_the_perfect_film_eV": {"edge": {"r²SCAN, whole hole": 2.5, "r²SCAN, half a hole": 2.47, "LAK, whole hole": 2.64}, "mean energy": {"r²SCAN, whole hole": 0.95, "r²SCAN, half a hole": 1.54, "LAK, whole hole": 1.02}}, "run_times": ["r²SCAN ground state, with core levels and field gradients, in VASP, 2 runs (168 to 169 atoms): 749 to 911 s each on 16 vCPUs (AMD EPYC, Intel Xeon).", "r²SCAN single point with a core hole, and its absorption at that density, in VASP, 2 runs (168 to 169 atoms): 1,349 to 2,468 s each on 16 vCPUs (AMD EPYC).", "r²SCAN single point with half a core hole, and its absorption at that density, in VASP, 2 runs (168 to 169 atoms): 2,013 to 2,063 s each on 16 vCPUs (AMD EPYC).", "LAK single point with a core hole, and its absorption at that density, in VASP, 2 runs (168 to 169 atoms): 2,257 to 3,055 s each on 16 vCPUs (AMD EPYC).", "LAK ground state, with core levels and field gradients, in VASP, 2 runs (168 to 169 atoms): 1,067 to 1,238 s each on 16 vCPUs (AMD EPYC, Intel Xeon)."]}